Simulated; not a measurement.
{"formula": "ScCu2Zn2", "space_group": "P2_1/m", "property": "electric field gradients and quadrupole couplings", "method": {"name": "r²SCAN", "program": "dft", "known_error": "In our tests on 74 crystals, 83 quadrupole couplings of various elements lay typically 10% from the measured ones, and within 25% four times in five, though small ones can be far off."}, "notes": ["The gradients are for atoms at rest. Vzz is the tensor's principal value of largest size. A coupling is the size of eQVzz/h, for the isotope's tabulated quadrupole moment Q (Stone, IAEA, INDC(NDS)-0833, 2021). A site's number counts its element's sites in the structure's order."], "caution": "Some of these results are doubtful; see the notes after them.", "structure": {"cell": {"a": 4.673, "b": 4.258, "c": 7.904, "beta": 103.45}, "sites": [["Sc", "2e", 0.1932, 0.25, 0.2637], ["Cu", "2e", 0.0905, 0.25, 0.9142], ["Cu", "2e", 0.681, 0.25, 0.5279], ["Zn", "2e", 0.2302, 0.25, 0.637], ["Zn", "2e", 0.6189, 0.25, 0.9702]], "relaxed_in": "r²SCAN", "starting_structure": "a calculated one from the Alexandria database"}, "values": {"sites": {"Sc": {"Vzz_1e21_V_per_m2": 5.51, "asymmetry": 0.1, "isotope": "45Sc", "quadrupole_coupling_size_MHz": 29.3, "highest_NQR_line_MHz": 6.28}, "Cu1": {"Vzz_1e21_V_per_m2": -1.91, "asymmetry": 0.14, "Vzz_axis": "towards a neighbouring Zn", "isotope": "63Cu", "quadrupole_coupling_size_MHz": 10.1, "highest_NQR_line_MHz": 5.09}, "Cu2": {"Vzz_1e21_V_per_m2": 3.11, "asymmetry": 0.19, "Vzz_axis": "at 70° to its shortest bond (to Zn)", "isotope": "63Cu", "quadrupole_coupling_size_MHz": 16.6, "highest_NQR_line_MHz": 8.33}, "Zn1": {"Vzz_1e21_V_per_m2": -6.08, "asymmetry": 0.11, "isotope": "67Zn", "quadrupole_coupling_size_MHz": 17.9, "highest_NQR_line_MHz": 5.37}, "Zn2": {"Vzz_1e21_V_per_m2": 7.19, "asymmetry": 0.56, "isotope": "67Zn", "quadrupole_coupling_size_MHz": 21.2, "highest_NQR_line_MHz": 6.03}}}, "ground_state": {"method": "r²SCAN", "program": "dft", "energy_above_hull_meV_per_atom": 78, "magnetic_order": "none"}, "notes_on_the_results": {"notes": ["By Löwdin's projections, Cu1's d orbitals hold 9.75 electrons, and dxy + dx²−y² − (dxz + dyz)/2 − dz² is −0.01, with z along the axis of Vzz; Cu2's d orbitals hold 9.75 electrons, and dxy + dx²−y² − (dxz + dyz)/2 − dz² is −0.01, with z along the axis of Vzz. These counts move charge from anions to cations, so they compare only between sites with like neighbours, and to about 0.03 electron. A positive imbalance makes Vzz more positive, but uneven p orbitals, which aren't counted, often outweigh it.", "At Sc, Zn1 and Zn2, a coarser mesh of k-points may change the gradient by up to a quarter, or by 0.04 × 10²¹ V/m² where it is small.", "The remaining notes are on the crystal's structure and ground state.", "Started from a learned potential's guess instead, DFT relaxes the crystal into another form, with space group P2_1/m and 14.72 Å³ per atom, which is 16 meV per atom lower, and which the energy above the hull doesn't count."]}, "run_times": {"this_property": ["r²SCAN single point with electric field gradients, 2 runs (10 atoms): 43 s (1,260 k-points) and 82 s (2,688 k-points) on 16 vCPUs (Intel Xeon).", "r²SCAN single point (10 atoms, 600 k-points): 13 s on 16 vCPUs (AMD EPYC).", "Together these used 37 vCPU-minutes."]}}